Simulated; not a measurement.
{"formula": "Rb2PaNp3O12", "space_group": "P1", "property": "refractive index and optical absorption", "method": {"name": "r²SCAN by independent particles, moved to HSE06's gap, without excitons, local fields, phonons or spin–orbit coupling", "program": "dft", "known_error": "We have no test on magnets, and in our tests on 54 other crystals with direct gaps over 1.2 eV, it missed the refractive index measured below the gap by 3% on average."}, "notes": ["Spin–orbit coupling, which is left out, splits a partly filled f shell, and may change the gap and this spectrum markedly.", "The onsets share the error of HSE06's gap. We have no test on such magnets, and in our tests on four magnetic dioxides of actinides HSE06 missed the measured gap by 0.3 eV on average.", "Coordinates of k are in the reciprocal axes of the conventional cell.", "The remaining notes are on the crystal's structure and ground state.", "Few compounds of Pa have been made, so a missing competing phase is likelier than usual.", "A partly filled 5f shell has several states in r²SCAN, and a calculation can end in one that is up to 0.1 eV per atom above the lowest, with another gap and another ranking of the magnetic orders. An order of the 5f electrons can distort a crystal far more here than it really does: in our tests it strained a cubic one by 3.5%.", "The ground state's moments on neptunium are the spins alone, without the orbital moments that spin–orbit coupling brings. The real moments on neptunium, and their order, may be quite different, or they may vanish.", "r²SCAN puts the filled 5f levels of neptunium too high and the empty ones too low, so the real gap may be much wider than r²SCAN's, as it was by 1.5 to 2 eV in our tests of three dioxides.", "The ground state's two gaps alone don't show whether spin–orbit coupling has inverted the bands.", "With spin–orbit coupling a gap in r²SCAN is usually too narrow, unless the bands are inverted, so it needn't be nearer the real one than the gap without.", "r²SCAN can choose the wrong magnetic order, or give one to a crystal that really has none."], "caution": "Some of these results are doubtful; see the notes after them.", "structure": {"cell": {"a": 7.931, "b": 7.932, "c": 7.948, "alpha": 119.82, "beta": 90.47, "gamma": 119.49}, "sites": [["Rb", "1a", 0, 0, 0], ["Rb", "1a", 0.3468, 0.5012, 0.8626], ["Pa", "1a", 0.5552, 0.6275, 0.4341], ["Np", "1a", 0.0528, 0.6236, 0.4337], ["Np", "1a", 0.5516, 0.1235, 0.934], ["Np", "1a", 0.553, 0.1253, 0.434], ["O", "1a", 0.2185, 0.8427, 0.3657], ["O", "1a", 0.2357, 0.4923, 0.3668], ["O", "1a", 0.2511, 0.8891, 0.7543], ["O", "1a", 0.4787, 0.3739, 0.1206], ["O", "1a", 0.4819, 0.9972, 0.1068], ["O", "1a", 0.4894, 0.3574, 0.5059], ["O", "1a", 0.6093, 0.8871, 0.3555], ["O", "1a", 0.6114, 0.2437, 0.7582], ["O", "1a", 0.6107, 0.8591, 0.7482], ["O", "1a", 0.8506, 0.3512, 0.1154], ["O", "1a", 0.871, 0.7548, 0.5086], ["O", "1a", 0.8885, 0.4056, 0.5035]], "relaxed_in": "r²SCAN", "starting_structure": "a calculated one from the Alexandria database"}, "values": {"refractive_index_at_long_wavelengths": 1.91, "electronic_permittivity": 3.65, "refractive_index_at_589_nm": 1.96, "refractive_index_at_589_nm_by_polarisation": {"at 37° from b": 1.95, "at 28° from a": 1.96, "at 14° from c": 1.98}, "birefringence_at_long_wavelengths": 0.024, "birefringence_at_589_nm": 0.033, "abbe_number": 23, "onset_of_direct_absorption_at_1_per_μm_eV": 3.27, "onset_above_band_gap_eV": 0.11, "onset_of_direct_absorption_at_10_per_μm_eV": 4.78, "direct_absorption_at_589_nm_per_μm": 0, "efficiency_of_an_ideal_solar_cell_0.5_μm_thick_by_direct_absorption_percent": 2.1}, "ground_state": {"method": "r²SCAN", "program": "dft", "energy_above_hull_meV_per_atom": 53, "magnetic_order": "ferrimagnetic"}, "notes_on_the_results": {"notes": ["Every transition is moved up by 2.04 eV, which makes the least direct gap 3.19 eV, as in HSE06. The band gap in HSE06 is 3.15 eV, and without phonons nothing is absorbed between the two.", "The transition across r²SCAN's least direct gap, at the zone-boundary point k = (0, 0.5, −0.5), is weak: its Kane energy 2|p|²/m is 0.01 eV, as a mean over polarisations. The first transition at that point whose mean Kane energy is 1 eV or more lies 2.66 eV higher.", "Some polarisation reaches 1 per μm at 3.20 eV, and at 4.71 eV all of them do, a spread of 1.51 eV. The first polarisation lies at 44° from b and the last at 28° from b, 27° apart. In between, the strongest absorption falls back to 1.3 per μm, at 4.66 eV.", "Up to 10 eV, the mean ε₂, smoothed by 0.1 eV, has peaks of 0.45 at 3.9 eV, 3.1 at 5.3 eV and 4.0 at 8.4 eV.", "Sunlight (AM1.5G) offers 1.2 mA/cm² above the band gap of 3.15 eV, of which a film 500 nm thick on a mirror, with no reflection at its front, absorbs 0.8. With only the radiative loss of a perfect absorber with that gap, a film's efficiency would be 2.1%. That is as uncertain as the absorption near the edge.", "The shift exceeds the gap that it corrects, so the strength of the absorption near the edge is uncertain. Where that absorption is strong, the index is uncertain too, even at long wavelengths. In a magnet one shift for all transitions is crude, and those within an ion's own shell, which colour many such crystals, are missing. With Pa and Np, spin–orbit coupling could lower the edge by anything from almost nothing to about 1.2 eV, and no value from this spectrum is corrected for that. If p, d or f levels of Pa and Np form a band edge, spin–orbit coupling mixes them, which can brighten a weak or forbidden transition, though not one that parity forbids, and can shrink the spread between polarisations. r²SCAN misplaces the f levels of Pa and Np, so the transitions from or to them are unreliable.", "The remaining notes are on the crystal's structure and ground state.", "The crystal's relaxation began in space group R-3m with 18 atoms in the primitive cell, and didn't keep that symmetry.", "Against the structure on which the magnetic orders were first compared, the lowest one's relaxation strains the crystal by up to 1.8% and shifts atoms by up to 1.20 Å."]}, "run_times": {"this_property": ["HSE06 single point with band energies, 2 runs (18 atoms, 3×3×3 k-mesh, bands at 9 k-points, spin-polarised): 11 to 20 min each on 16 vCPUs.", "PBEsol+U single point, 2 runs (18 atoms, 12 k-points, spin-polarised): 63 s to 2.3 min each on 4 vCPUs (Intel Xeon).", "PBEsol+U single point (18 atoms, 12 k-points, spin-polarised): 61 s on 16 vCPUs (Intel Xeon).", "PBEsol+U search for the lowest filling of the orbitals (18 atoms, 12 k-points, spin-polarised, light settings): 2.8 min on 4 vCPUs (Intel Xeon).", "r²SCAN single point with independent-particle optics, 2 runs (18 atoms, 5×5×5 k-mesh, spin-polarised): 5.7 min (1 k-point for the optics, 74 empty bands) and 48 min (117 empty bands, k·p interpolation between the k-points) on 16 vCPUs (Intel Xeon).", "Together these used 23 vCPU-hours."]}}